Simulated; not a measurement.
{"formula": "BaO", "space_group": "Fm-3m", "property": "infrared spectrum", "method": {"name": "r²SCAN, from the harmonic vibrations at Γ and the Born charges", "program": "dft", "known_error": "In our tests of r²SCAN on 200 measured infrared and Raman lines of 41 crystals, half of the frequencies were within 1.6% and nine in ten within 7%, soft ones worst, but no intensity was compared with a measurement."}, "notes": ["By symmetry, the optical modes are T1u, seen in infrared spectra alone.", "The lines are at their harmonic, transverse frequencies. Stability away from Γ wasn't calculated. Intensities are areas, averaged over directions and for a mole of the formula as it's written. A relative one has the largest as 100. Only the main shares of the kinetic energy are given.", "The remaining notes are on the crystal's structure and ground state.", "The gap in r²SCAN is typically 20 to 30% too narrow, by our tests."], "structure": {"cell": {"a": 5.544}, "sites": [["Ba", "4a", 0, 0, 0], ["O", "4b", 0.5, 0.5, 0.5]], "relaxed_in": "r²SCAN", "starting_structure": "a measured one from the Crystallography Open Database"}, "values": {"infrared_active_lines": 1, "strongest_line_cm-1": 103, "its_intensity_km_per_mol": 1500, "total_intensity_km_per_mol": 1500, "highest_polar_longitudinal_frequency_cm-1": 404, "lines": [{"frequency_cm-1": 103, "symmetry": "T1u", "relative_intensity": 100, "raman_active": false, "kinetic_energy": "O 90%"}]}, "measured": ["The measured highest zone-centre phonon that isn't an LO mode is 146 cm⁻¹ (quoted by Rakesh Roshan et al., arXiv:2110.13857, 2021).", "A measured frequency includes anharmonicity, which a harmonic one leaves out, and a mode that the measurement doesn't see can lie higher.", "Measured: zone-centre LO phonon 440 cm⁻¹.", "Measured: zone-centre LO phonon 425 cm⁻¹ (cubic)."], "ground_state": {"method": "r²SCAN", "program": "dft", "energy_above_hull_meV_per_atom": 0, "magnetic_order": "none"}, "notes_on_the_results": {"notes": ["The Born charges, as means over directions and each element's atoms, are 2.71 for Ba and −2.71 for O. A flat surface's strongest phonon polariton, at which the permittivity is −1, lies at 363 cm⁻¹."]}, "run_times": {"this_property": ["r²SCAN DFPT Γ-point phonons, permittivity and Born charges with their ground state (2 atoms, 7×7×7 k-mesh): 7 s on 4 vCPUs (AMD EPYC)."]}}